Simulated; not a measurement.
{"formula": "PtSO4", "space_group": "C2/c", "property": "relaxed structure and formation energy", "method": {"name": "r²SCAN", "program": "dft", "known_error": "On oxides and halides in our tests, it missed measured formation enthalpies by 0.07 eV per atom and volumes by 1% on average. Its competing phases and elements may have used one too. Put on one zero, their energies agreed within 0.13 meV per atom in nine of ten, but about one magnetic run in fifty ended in another state."}, "notes": ["The values with spin–orbit coupling rest on a further run, with no atom moved. All the others leave it out.", "The hull is built from a list of measured and predicted phases of these elements, in the same method. Most of those were relaxed by a learned potential and then loosely by DFT, which in a few left the potential's cell as it was.", "In our tests the cohesive energies of 22 transition metals missed by 0.4 eV per atom on average, and a compound carries its elements' errors in proportion.", "A label such as O1 counts that element's sites, in the structure's order.", "The formation energy is relative to fcc Pt, orthorhombic S₈ and O₂ molecules.", "In our tests on compounds of Rh, Ir, Pd, Pt or Au with oxygen or a halogen, the gap in r²SCAN was typically 30 to 50% narrower than HSE06's, which may itself be too wide.", "With spin–orbit coupling a gap in r²SCAN is usually too narrow, so it needn't be nearer the real one than the gap without."], "structure": {"cell": {"a": 6.806, "b": 7.09, "c": 7.468, "beta": 107.97}, "sites": [["Pt", "4c", 0.25, 0.25, 0], ["S", "4e", 0, 0.073, 0.25], ["O", "8f", 0.0041, 0.1915, 0.0873], ["O", "8f", 0.1921, 0.0419, 0.8054]], "relaxed_in": "r²SCAN", "before_relaxation": {"source": "a calculated one, made by putting other elements into a structure from the Materials Project or the Crystallography Open Database and relaxing it with the learned potential PET-OMat", "space_group": "C2/c", "cell": {"a": 7.168, "b": 6.61, "c": 7.9, "beta": 101.6}, "sites": [["Pt", "4c", 0.25, 0.25, 0], ["S", "4e", 0, 0.062, 0.25], ["O", "8f", 0.0133, 0.1896, 0.0964], ["O", "8f", 0.1785, 0.0619, 0.7925]]}}, "values": {"formation_energy_eV_per_atom": -0.96, "energy_above_hull_meV_per_atom": 25, "cohesive_energy_eV_per_atom": 4.29, "band_gap_eV": 2.24, "gap_is_direct": true, "least_direct_gap_eV": 2.24, "density_g_per_cm3": 5.64, "volume_Å3_per_atom": 14.28, "magnetic_order": "none", "formation_energy_with_spin_orbit_eV_per_atom": -0.956, "band_gap_with_spin_orbit_eV": 2.09, "least_direct_gap_with_spin_orbit_eV": 2.09, "dimensions_of_bonding": 3, "is_polar": false, "nearest_neighbours_Å": {"S–O": 1.48, "Pt–O": 2.02}, "neighbours": {"Pt": "4 O at 2.02 Å [PtO₄ square, angles 85 to 95°]", "S": "4 O (2 at 1.48 and 2 at 1.49 Å)", "O1": "1 S at 1.48 Å and 1 Pt at 2.02 Å (S–O–Pt 127°)", "O2": "1 S at 1.49 Å and 1 Pt at 2.02 Å (S–O–Pt 124°)"}, "lowest_mixture_of_other_formulas": [{"formula": "Pt(SO4)2", "space_group": "C2/m", "share_of_atoms": 0.917, "formation_energy_eV_per_atom": -1.04, "structure_is_from": "OQMD"}, {"formula": "Pt", "share_of_atoms": 0.083}], "energy_above_that_mixture_meV_per_atom": -7}, "notes_on_the_results": {"notes": ["DFT reaches this structure both by itself and after a learned potential has taken the relaxation's first steps. No distortion of lower symmetry was looked for, except any that an order of spins or orbitals brings, so the crystal may be unstable against one.", "Through its 4 O, Pt shares corners with 4 S. Through its 4 O, S shares corners with 4 Pt.", "The crystal lies 25 meV per atom above another structure of this formula, one from OQMD in space group P4_2/m. That structure has a formation energy of −0.985 eV per atom and 13.7 Å³ per atom, and is listed with 12 atoms in its primitive cell. On its own mesh of k-points, that structure's gap is 2.7 eV in r²SCAN.", "No moments survive from a start with parallel spins.", "The band gap is direct, at the zone-boundary point k = (0, 1, 0). Here k is in the reciprocal axes of the conventional cell."]}, "run_times": {"relaxation_and_ground_state": ["The learned potential PET-MAD, first guess at the structure, which DFT may not use (12 atoms): 11 s on 4 vCPUs (AMD EPYC).", "r²SCAN single point, 4 runs (12 atoms): from 8 s (36 k-points) to 16 s (240 k-points) on 4 vCPUs (AMD EPYC), summing to 47 s.", "r²SCAN relaxation, 3 runs (12 atoms): from 8 s (36 k-points, 2 steps) to 25 s (48 k-points, 9 steps) on 4 vCPUs (AMD EPYC), summing to 47 s.", "r²SCAN single point with band energies (12 atoms, 60 k-points, bands at 108 k-points): 8 s on 16 vCPUs (Intel Xeon).", "r²SCAN single point with band energies (12 atoms, 60 k-points, bands at 5 k-points): 9 s on 4 vCPUs (AMD EPYC).", "r²SCAN+SOC single point with band energies, 2 runs (12 atoms, 36 k-points): 7 s (bands at 9 k-points) and 8 s (with a search for the band edges over many further k-points) on 16 vCPUs (AMD EPYC).", "Together these used 14 vCPU-minutes."]}}